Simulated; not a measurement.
{"formula": "Y2Co2SnC", "space_group": "Immm", "property": "orbital make-up of the electronic states", "method": {"name": "r²SCAN, with Löwdin's projections of the states", "program": "our DFT code", "known_error": "In our tests on 61 crystals, our DFT code and VASP agreed within 0.05 eV on a centre and 1 point on a share nine times in ten, but another choice of orbitals often changes a share by 10 to 60% of itself, and typically moves a centre by 0.1 eV, or by 0.3 for an early metal's d and 0.7 for a metal's p."}, "notes": ["Our DFT code projects the states on free atoms' orbitals, made orthogonal by Löwdin's method, and our own script averages over energy, so counts and shares are approximate.", "A shell's centre is the mean energy of the middle 80% of its filled states, over all its element's atoms, and its marks are the means around their 10% and 90% points. Its count includes its share of the bonds, so a formally empty shell has one too.", "Energies are from the Fermi level, and states are counted down to −12 eV, or −17 for Y 4d, Sn 5s, Sn 5p and C 2p. A shell may have gaps between its marks, so its centre is a mean and needn't be a level. Weight in a distant band can pull a mark far out, and the centre too.", "Densities of states are of both spins, and are converged to about 5%, except beside narrow peaks and in dips. Those at the Fermi level are averaged over about 0.1 eV, so beside a steep edge they take in its tail.", "The rest of the states lies in shells that aren't named, such as most elements' outer s, or in no orbital, as between the atoms. Most metals' empty p shells aren't projected on, so their neighbours' counts and shares take in part of that weight.", "The d shell of Y is wide enough to take in part of the neighbours' states, so its weight in the filled states and at the Fermi level can be too high.", "These states are calculated without spin–orbit coupling, which would split Sn 5p.", "The remaining notes are on the crystal's structure and ground state.", "r²SCAN puts the magnetic metals Cr, Fe and Co too low in energy beside many of their compounds, so one that has been made can seem unstable, most of all where that element is among its competing phases."], "structure": {"cell": {"a": 4.136, "b": 6.23, "c": 8.435}, "sites": [["Y", "4i", 0, 0, 0.3065], ["Co", "4g", 0, 0.224, 0], ["Sn", "2b", 0, 0.5, 0.5], ["C", "2d", 0.5, 0, 0.5]], "relaxed_in": "r²SCAN", "starting_structure": "a calculated one, made by putting other elements into a structure from the Materials Project or the Crystallography Open Database and relaxing it with the learned potential PET-OMat"}, "values": {"filled_shells": {"Y 4d": {"electrons_per_atom": 2.0, "centre_eV": -2.54, "lower_mark_eV": null, "upper_mark_eV": -0.4}, "Co 3d": {"electrons_per_atom": 7.9, "centre_eV": -1.95, "lower_mark_eV": -4.2, "upper_mark_eV": -0.9}, "Sn 5s": {"electrons_per_atom": 1.3, "centre_eV": -8.32, "lower_mark_eV": -8.9, "upper_mark_eV": -5.5}, "Sn 5p": {"electrons_per_atom": 3.2, "centre_eV": -3.1, "lower_mark_eV": -4.9, "upper_mark_eV": -0.9}, "C 2p": {"electrons_per_atom": 3.3, "centre_eV": -4.13, "lower_mark_eV": -5.1, "upper_mark_eV": -1.6}}, "states_at_the_fermi_level_per_eV_per_atom": 0.62, "mean_states_per_eV_per_atom_in_ranges_from_the_fermi_level": {"−1.5 to 0 eV": 0.92, "−0.3 to 0 eV": 0.59, "0 to 0.3 eV": 0.77, "0 to 1.5 eV": 0.67}, "shares_at_the_fermi_level_percent": {"Co 3d": 40, "Y 4d": 35, "Sn 5p": 12, "C 2p": 5, "the rest": 7}, "states_at_the_fermi_level_per_eV_per_atom_of_its_element": {"Y 4d": 0.65, "Co 3d": 0.75, "Sn 5s": 0.01, "Sn 5p": 0.43, "C 2p": 0.2}}, "ground_state": {"method": "r²SCAN", "program": "our DFT code", "energy_above_hull_meV_per_atom": 120, "magnetic_order": "none"}, "notes_on_the_results": {"notes": ["Part of Y 4d lies far down, among the s bands, which pull its lower mark down to −7.3 eV, so that isn't given as a value.", "Within 1.5 eV of the Fermi level the density of states, per eV and atom and averaged over about 0.1 eV, is highest (2.25) at the lower end of that range. Within 1.5 eV of the Fermi level it is lowest (0.27) at the upper end of that range."]}, "run_times": {"this_property": ["Our DFT code, r²SCAN single point with density of states (6 atoms, 10×10×10 k-mesh, 19×19×19 k-mesh for the density of states): 37 s on 16 vCPUs (Intel Xeon)."]}}